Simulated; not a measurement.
{"formula": "Ba3SiO", "space_group": "Pm-3m", "property": "orbital make-up of the electronic states", "method": {"name": "r²SCAN+rVV10, with Löwdin's projections of the states", "program": "our DFT code", "known_error": "In our tests on 61 crystals, our DFT code and VASP agreed within 0.05 eV on a centre and 1 point on a share nine times in ten, but another choice of orbitals often changes a share by 10 to 60% of itself, and typically moves a centre by 0.1 eV, or by 0.3 for an early metal's d and 0.7 for a metal's p."}, "notes": ["Our DFT code projects the states on free atoms' orbitals, made orthogonal by Löwdin's method, and our own script averages over energy, so counts and shares are approximate.", "A shell's centre is the mean energy of the middle 80% of its filled states, over all its element's atoms, and its marks are the means around their 10% and 90% points. Its count includes its share of the bonds, so a formally empty shell has one too.", "What a shell has below the lowest energy that is counted, as in the 2s bands of N, O and F, is left out, so its count can be short.", "Energies are from the Fermi level, and states are counted down to −12 eV, or −17 for Ba 5p. A shell may have gaps between its marks, so its centre is a mean and needn't be a level. Weight in a distant band can pull a mark far out, and the centre too.", "Densities of states are of both spins, and are converged to about 5%, except beside narrow peaks and in dips. Those at the Fermi level are averaged over about 0.1 eV, so beside a steep edge they take in its tail.", "The rest of the states lies in shells that aren't named, such as most elements' outer s, or in no orbital, as between the atoms. Most metals' empty p shells aren't projected on, so their neighbours' counts and shares take in part of that weight.", "The empty d shell of Ba is projected on for the shares, and not for the counts.", "The d shell of Ba is wide enough to take in part of the neighbours' states, so its weight at the Fermi level can be too high.", "These states are calculated without spin–orbit coupling, which would split Ba 5p."], "caution": "The crystal's structure or ground state is in some doubt; see the notes after the results.", "structure": {"cell": {"a": 5.336}, "sites": [["Ba", "3c", 0, 0.5, 0.5], ["Si", "1a", 0, 0, 0], ["O", "1b", 0.5, 0.5, 0.5]], "relaxed_in": "r²SCAN+rVV10", "starting_structure": "a calculated one from the Materials Project"}, "values": {"filled_shells": {"Ba 5p": {"electrons_per_atom": 5.9, "centre_eV": -14.07, "lower_mark_eV": -14.7, "upper_mark_eV": -13.6}, "Si 3p": {"electrons_per_atom": 4.2, "centre_eV": -0.97, "lower_mark_eV": -1.6, "upper_mark_eV": -0.5}, "O 2p": {"electrons_per_atom": 5.3, "centre_eV": -4.01, "lower_mark_eV": -4.7, "upper_mark_eV": -3.3}}, "states_at_the_fermi_level_per_eV_per_atom": 0.024, "mean_states_per_eV_per_atom_in_ranges_from_the_fermi_level": {"−1.5 to 0 eV": 0.66, "−0.3 to 0 eV": 0.037, "0 to 0.3 eV": 0.087, "0 to 1.5 eV": 0.46}, "shares_at_the_fermi_level_percent": {"Ba 5d": 83, "Si 3p": 12, "the rest": 5}, "states_at_the_fermi_level_per_eV_per_atom_of_its_element": {"Ba 5d": 0.033, "Si 3p": 0.015, "O 2p": 0.0}}, "ground_state": {"method": "r²SCAN+rVV10", "program": "our DFT code", "energy_above_hull_meV_per_atom": 35, "magnetic_order": "none"}, "notes_on_the_results": {"notes": ["Within 1.5 eV of the Fermi level the density of states, per eV and atom and averaged over about 0.1 eV, is highest (1.19) at −0.65 eV. It stays above half of that from −1.28 to −0.48 eV. Within 1.5 eV of the Fermi level it is lowest (0.018) at −0.05 eV.", "The remaining notes are on the crystal's structure and ground state.", "The crystal lies 35 meV per atom above another structure of this formula, one from the Materials Project in space group Pnma.", "The ground state's bands, in r²SCAN+rVV10, touch or overlap only slightly, and that functional can close a real gap."]}, "run_times": {"this_property": ["Our DFT code, r²SCAN+rVV10 single point with density of states, 2 runs (5 atoms, 7×7×7 k-mesh, 12×12×12 k-mesh for the density of states): 12 to 13 s each on 4 vCPUs (AMD EPYC).", "Of these, the runs added for the analysis of the shells (methods run: r²SCAN+rVV10) used 48 vCPU-seconds.", "Of these, the runs added for the analysis of the Fermi level (methods run: r²SCAN+rVV10) used 52 vCPU-seconds.", "A calculation may also rest on runs that weren't added for it."]}}